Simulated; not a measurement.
{"formula": "ZrPSe", "space_group": "Immm", "property": "orbital make-up of the electronic states", "method": {"name": "r²SCAN, with Löwdin's projections of the states", "program": "our DFT code", "known_error": "In our tests on 61 crystals, our DFT code and VASP agreed within 0.05 eV on a centre and 1 point on a share nine times in ten, but another choice of orbitals often changes a share by 10 to 60% of itself, and typically moves a centre by 0.1 eV, or by 0.3 for an early metal's d and 0.7 for a metal's p."}, "notes": ["Our DFT code projects the states on free atoms' orbitals, made orthogonal by Löwdin's method, and our own script averages over energy, so counts and shares are approximate.", "A shell's centre is the mean energy of the middle 80% of its filled states, over all its element's atoms, and its marks are the means around their 10% and 90% points. Its count includes its share of the bonds, so a formally empty shell has one too.", "Energies are from the Fermi level, and states are counted down to −17 eV. A shell may have gaps between its marks, so its centre is a mean and needn't be a level. Weight in a distant band can pull a mark far out, and the centre too.", "Densities of states are of both spins, and are converged to about 5%, except beside narrow peaks and in dips. Those at the Fermi level are averaged over about 0.1 eV, so beside a steep edge they take in its tail.", "The rest of the states lies in shells that aren't named, such as most elements' outer s, or in no orbital, as between the atoms. Most metals' empty p shells aren't projected on, so their neighbours' counts and shares take in part of that weight.", "These states are calculated without spin–orbit coupling, which would split Se 4p."], "values": {"filled_shells": {"Zr 4d": {"electrons_per_atom": 2.9, "centre_eV": null, "lower_mark_eV": null, "upper_mark_eV": -0.7}, "P 3p": {"electrons_per_atom": 3.6, "centre_eV": -2.86, "lower_mark_eV": null, "upper_mark_eV": -0.9}, "Se 4p": {"electrons_per_atom": 4.5, "centre_eV": -2.94, "lower_mark_eV": -5.0, "upper_mark_eV": -1.0}}, "states_at_the_fermi_level_per_eV_per_atom": 0.12, "mean_states_per_eV_per_atom_in_ranges_from_the_fermi_level": {"−1.5 to 0 eV": 0.61, "−0.3 to 0 eV": 0.25, "0 to 0.3 eV": 0.099, "0 to 1.5 eV": 0.14}, "shares_at_the_fermi_level_percent": {"Zr 4d": 49, "P 3p": 32, "Se 4p": 16, "the rest": 3}, "states_at_the_fermi_level_per_eV_per_atom_of_its_element": {"Zr 4d": 0.18, "P 3p": 0.12, "Se 4p": 0.058}}, "structure": {"cell": {"a": 3.601, "b": 5.04, "c": 12.818}, "sites": [["Zr", "4i", 0, 0, 0.3734], ["P", "4g", 0, 0.2278, 0], ["Se", "4j", 0.5, 0, 0.2116]], "relaxed_in": "r²SCAN", "starting_structure": "a calculated one from the Alexandria database"}, "ground_state": {"method": "r²SCAN", "program": "our DFT code", "energy_above_hull_meV_per_atom": 26, "magnetic_order": "none"}, "notes_on_the_results": {"notes": ["Part of Zr 4d lies far down, among the s bands, which pull its lower mark down to −8.6 eV, and can pull its centre too, which comes out at −2.71 eV, so neither is given as a value.", "Part of P 3p lies far down, among the s bands, which pull its lower mark down to −6.8 eV, so that isn't given as a value.", "Within 1.5 eV of the Fermi level the density of states, per eV and atom and averaged over about 0.1 eV, is highest (1.04) at −1.30 eV. Within 1.5 eV of the Fermi level it is lowest (0.092) at +0.05 eV."]}, "run_times": {"this_property": ["Our DFT code, r²SCAN single point with density of states (6 atoms, 10×10×10 k-mesh, 19×19×19 k-mesh for the density of states): 17 s on 16 vCPUs (AMD EPYC)."]}}